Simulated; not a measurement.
{"formula": "K8At5Br3", "space_group": "R-3m", "property": "point defect", "of": {"defect": "Ba on K's site", "site": ["K", "6c", 0, 0, 0.2579]}, "method": {"name": "HSE06 supercell at one k-point, with the atoms held where r²SCAN+rVV10 left them after a search in PBEsol, and corrected for its size", "program": "VASP 6.6.1, with our DFT code for the band gap and the permittivities, and pydefect 0.10.1 for the correction", "known_error": "Twenty donors' levels were 0.13 eV from measured ones on average, but the eight deeper than 0.1 eV were 0.3 off and the worst 1.2."}, "notes": ["Charges from +1 to −1 were calculated, in a supercell of 48 atoms whose images lie 9.8 Å apart. There, at one mean-value k-point, away from Γ, VASP relaxed eleven defect structures with PBEsol, and then, with r²SCAN+rVV10, the best at each charge that the defect held. A relaxation stops, often at its first step in the second functional, once it is predicted to gain under 4 meV more in the first or 8 meV in the second, and that gain is counted. One that runs out of steps may have up to 50 meV left. The size correction (after Kumagai and Oba) uses a static permittivity of 5.1. Of two sites it is on the one that is lowest at a charge of +1, by 0.07 eV in PBEsol. Its other charges were started only there, and on another site its levels may differ.", "Only the nearest neighbours are listed, so longer bonds may be left out.", "The remaining notes are on the crystal's structure and ground state.", "Nearly all the compounds of At from which the hull is built are copies of like elements' compounds, so a missing competing phase is likelier than usual.", "Spin–orbit coupling, left out unless a result names it, is strong in At. In our r²SCAN tests it raised four astatides' formation energies by 0.2 eV per At atom, lowered KAtF₄'s by as much, and narrowed the astatides' gaps by up to 0.9 eV.", "The gap in r²SCAN+rVV10 is typically 20 to 30% too narrow, by our tests.", "With spin–orbit coupling a gap in r²SCAN+rVV10 is usually too narrow, so it needn't be nearer the real one than the gap without."], "caution": "Some of these results are doubtful; see the notes after them.", "structure": {"cell": {"a": 9.811, "c": 24.129}, "sites": [["K", "6c", 0, 0, 0.2579], ["K", "18h", 0.1609, 0.8391, 0.5891], ["At", "3a", 0, 0, 0], ["At", "3b", 0, 0, 0.5], ["At", "9d", 0.5, 0, 0.5], ["Br", "9e", 0.5, 0, 0]], "relaxed_in": "r²SCAN+rVV10", "starting_structure": "a guess, made by putting other elements into another crystal's structure, with its cell estimated from like compounds, by learned potentials and a fit to DFT's volumes"}, "values": {"host_band_gap_eV": 4.01, "stable_charges": [1, 0], "transition_levels": [{"charges": "+1/0", "above_valence_band_eV": 3.85, "below_conduction_band_eV": 0.16, "kind": "shallow donor"}]}, "ground_state": {"method": "r²SCAN+rVV10", "program": "our DFT code", "energy_above_hull_meV_per_atom": 15, "magnetic_order": "none"}, "notes_on_the_results": {"notes": ["VASP then ran HSE06 on two of the defect's structures and on the perfect cell, with the atoms held. Those are the states that were stable in r²SCAN or might become so, and the hybrid hasn't tested any other charge. The valence-band top is the perfect cell's highest level, moved by r²SCAN's step from its k-point to the true top, and the gap of 4.0 eV is HSE06's by our DFT code. These values leave out spin–orbit coupling, which narrows the ground state's gap by 0.81 eV.", "As the Fermi level rises through the gap, the defect's charge goes from +1 to 0. (+1/0) is shallow: no deeper state of its electron was found, and a hydrogen-like model with a calculated band mass of 0.31 free-electron masses binds it by roughly 0.16 eV. No negative state was found to be stable in the gap.", "Counting from the valence-band top, the study from r²SCAN+rVV10's energies, in the same gap, has (+1/0) shallow, about 0.16 eV from the conduction-band bottom by a hydrogen-like model.", "At a charge of +1, it has 3 Br at 3.29 Å and 3 At at 3.56 to 3.59 Å, where K had 3 Br at 3.37 Å and 3 At at 3.59 Å.", "A shallow level's depth isn't the hybrid's own, since the model takes its mass and permittivity from the study in r²SCAN. HSE06 often makes so wide a gap too narrow, by a few tenths of an eV or, in the widest, by over 2 eV, so levels may lie further from one edge or both than is given, and one just inside the true gap may be missed."]}, "run_times": {"this_property": ["Our DFT code, r²SCAN single point, 2 runs (16 atoms): 23 s (16 k-points) and 52 s (4×4×4 k-mesh) on 4 vCPUs (Intel Xeon).", "Our DFT code, r²SCAN single point with band energies (16 atoms, 16 k-points, bands at 26 k-points): 18 s on 16 vCPUs (Intel Xeon).", "Our DFT code, r²SCAN single point with band energies, 2 runs (16 atoms): 22 s (16 k-points, bands at 3 k-points) and 43 s (3×3×3 k-mesh, bands at 4 k-points) on 4 vCPUs (Intel Xeon).", "Our DFT code, HSE06 single point (16 atoms, 2×2×2 k-mesh): 39 s on 16 vCPUs (AMD EPYC).", "Our DFT code, r²SCAN DFPT Γ-point phonons, permittivity and Born charges with their ground state (16 atoms, 16 k-points, 144-point k-mesh for the field's response in a reduced basis): 12 min on 16 vCPUs (Intel Xeon).", "pydefect, finite-size charge corrections, 13 runs: 2 to 3 s each on 4 vCPUs, summing to 28 s.", "Its runs, timed or not, include those on the perfect crystal, and the semilocal search for the defect's structures."]}}